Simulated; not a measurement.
{"reaction": "Mo(iPrCp)2H2 + NH3 → Mo(iPrCp)2H(NH2) + H2", "what": "Exchange of H in dihydridobis(isopropylcyclopentadienyl)molybdenum with NH3, in the gas", "ligands": {"iPrCp": "isopropylcyclopentadienyl", "NH2": "amido"}, "about": "Each species is calculated as one uncharged molecule in vacuum, in its lowest form found, whatever its form in a real solid, liquid or vapour. Molecules are chosen to fill series, and some have never been made.", "series": ["Exchange of H in MoH2Z2 with NH3, in the gas"], "method": {"program": "The DFT code, in Gaussian basis sets, with all electrons and scalar relativity (X2C).", "structures": "Shapes, conformers and spins were searched with the learned potential OrbMol-v2. The lowest few of each spin were then relaxed in PBE0-D3(BJ), which also gave the harmonic vibrations. That used x2c-TZVPPall on C and H, and the energies' basis on other atoms.", "energies": "Single points on those structures, each with a search for lower electronic states, in x2c-TZVPPall (quadruple zeta from K on) with added diffuse functions, and with no counterpoise correction. Open shells are unrestricted, and so is a singlet where that lowers it. Each species has the spin that is lowest in ωB97M-V, which is the main method. ωB97M(2) is a double hybrid. Its second-order term can fail badly for a partly filled d shell, above all in the first row.", "CCSD(T)": "On restricted Hartree–Fock orbitals, in x2c-TZVPPall, plus MP2's change on going to x2c-QZVPPall with added diffuse functions. Hf to Hg instead have cc-pwCVTZ-PP and cc-pwCVQZ-PP, with core potentials. The valence is correlated, with any shells just under it, and the rest is frozen. It isn't extrapolated to a complete basis.", "thermal_terms": "An ideal gas at 1 bar, of rigid rotors with PBE0-D3(BJ)'s unscaled harmonic vibrations. The entropy of modes under about 100 cm⁻¹ is damped by Grimme's formula. Only one conformer counts, so entropies and free energies of floppy molecules are rough. All the methods share these terms, and the spin–orbit shift.", "charges_and_bond_orders": "Intrinsic charges and spin populations come from the DFT code's own form of intrinsic atomic orbitals, and bond orders are Wiberg–Mayer indices in similar orbitals.", "spin_orbit_coupling": "Its shift is that of self-consistent two-component PBE0, in a triple-zeta basis with spin–orbit core potentials on heavy atoms. A light degenerate radical has its first-order lowering instead, and a free F, Cl or Br atom has its hydride's shift plus that lowering (an atom's from the DFT code's built-in PBE atom)."}, "check_against_measurements": "This reaction counts as unchecked, as the check had too few cases like it. On 30 measured exchange enthalpies (nearly all the mean, per ligand, of replacing all of a centre's halides, methyls or hydrides with HF or water), ωB97M-V is off by a mean of 5 kJ/mol (11%), and passes the marks that were set beforehand.", "check_of_the_search": "Of 139 random reactions that were searched again, with 2.5 times the effort and other random starts, 0 of 263 species and 2 of 32 saddles came out over 4 kJ/mol lower. The largest fall in a barrier was 41 kJ/mol (13%). The reaction enthalpies moved by a mean of 0.1 kJ/mol (0.04%). That leaves out 1 whose repeat hadn't ended.", "products_less_reactants": {"enthalpy_at_298_K_kJ_per_mol": {"ωB97M-V": 70.3, "PBE0-D3(BJ)": 72.3, "r²SCAN-D4": 57.7, "ωB97M(2)": 68.1, "CCSD(T)": 67.1}, "agreement": "The 5 values agree on its sign. They span 15 kJ/mol, or 21% of ωB97M-V's.", "its_parts_kJ_per_mol": {"ωB97M-V electronic energy": 82.9, "spin–orbit shift": 0.0, "PBE0-D3(BJ) zero-point energy": -15.5, "heating to 298 K": 2.8}, "PBE0-D3(BJ)_entropy_at_298_K_J_per_mol_K": -37, "ωB97M-V_Gibbs_energy_at_1_bar_kJ_per_mol": {"298 K": 81, "500 K": 88, "700 K": 93}, "D3(BJ)_dispersion's_part_of_PBE0's_value_kJ_per_mol": -9.1}, "barrier": {"path": "One step, in the reactant's spin, in which one molecule of the co-reactant binds to the centre, and passes a hydrogen to the leaving ligand's donor atom. No other mechanism was searched, and one may be faster. Any complex of the two reactants isn't calculated here. Where a Lewis acid meets a base such as NH3 or H2O, the barrier from their complex can be higher by 100 kJ/mol or more.", "search": "It's the lowest found in 48 tries with the learned potential OrbMol-v2, refined in PBE0-D3(BJ). Only the potential's own saddle, which lies close by, was followed downhill to both sides.", "check_against_measurements": "This kind of step is unchecked, as the check had no such case. A check on 9 measured activation energies (of β-hydride elimination from alkyls of B, Al and Ga, and of the decay of SiH4, Si2H6 and GeH4) missed its marks, as only 5 gave a saddle in PBE0. With ωB97M-V added for such saddles, 9 of the same cases give one, and ωB97M-V is off by a mean of 10 kJ/mol (6.3%), and most on Si2H6, whose saddle lies under its products. Its changes between like molecules are 83% off, and too few are clear for a verdict.", "from_the_separate_reactants_to_the_saddle_without_tunnelling": {"enthalpy_at_298_K_kJ_per_mol": {"ωB97M-V": 273.7, "PBE0-D3(BJ)": 257.9, "r²SCAN-D4": 239.0, "ωB97M(2)": 267.1}, "agreement": "The 4 values agree on its sign. They span 35 kJ/mol, or 13% of ωB97M-V's.", "its_parts_kJ_per_mol": {"ωB97M-V electronic energy": 282.3, "spin–orbit shift": 0.0, "PBE0-D3(BJ) zero-point energy": -5.1, "heating to 298 K": -3.4}, "PBE0-D3(BJ)_entropy_at_298_K_J_per_mol_K": -150, "ωB97M-V_Gibbs_energy_at_1_bar_kJ_per_mol": {"298 K": 318, "500 K": 349, "700 K": 379}, "D3(BJ)_dispersion's_part_of_PBE0's_value_kJ_per_mol": -12.7}, "saddle_in_PBE0-D3(BJ)": {"imaginary_wavenumber_cm⁻¹": 444, "breaking": [{"bond": "N–H", "length_Å": 1.708, "order": 0.15}, {"bond": "Mo–H", "length_Å": 1.906, "order": 0.23}], "forming": [{"bond": "H–H", "length_Å": 0.848, "order": 0.6}, {"bond": "Mo–N", "length_Å": 2.141, "order": 0.61}], "moving_hydrogen's_intrinsic_charge_e": 0.14, "centre's_intrinsic_charge_e": 0.87, "atoms_Å": "Mo 0.000 0.000 0.000; C 3.010 -0.251 0.877; C 2.379 0.070 2.031; C 2.599 -0.461 3.409; C 2.941 0.669 4.381; C 3.660 -1.548 3.459; C 1.297 1.011 1.687; C 1.529 1.482 0.359; C 2.358 0.474 -0.214; H 3.787 -0.991 0.748; H 1.645 -0.898 3.733; H 3.025 0.289 5.401; H 3.894 1.129 4.108; H 2.180 1.450 4.373; H 3.780 -1.922 4.478; H 4.627 -1.161 3.129; H 3.398 -2.393 2.819; H 0.756 1.582 2.430; H 1.301 2.460 -0.038; H 2.763 0.525 -1.215; C -0.814 -1.278 -1.733; C -1.853 -0.382 -1.387; C -3.242 -0.731 -0.936; C -4.214 -0.521 -2.097; C -3.353 -2.146 -0.393; C -1.386 0.940 -1.639; C -0.065 0.871 -2.114; C 0.304 -0.513 -2.159; H -0.858 -2.353 -1.670; H -3.515 -0.030 -0.141; H -4.171 0.502 -2.475; H -3.975 -1.194 -2.923; H -5.238 -0.723 -1.779; H -2.656 -2.326 0.426; H -4.364 -2.330 -0.024; H -3.153 -2.881 -1.176; H -1.962 1.840 -1.498; H 0.554 1.706 -2.397; H 1.244 -0.909 -2.503; H -0.787 1.400 0.482; H -1.415 -0.287 1.244; N 0.529 -1.818 1.000; H -0.927 -0.978 1.306; H 1.480 -1.842 1.349; H 0.372 -2.637 0.429"}}, "rates": {"method": "Transition-state theory for this one path, with no tunnelling or recrossing, for a free precursor molecule in 100 Pa of the co-reactant. It's capped where the step or its reverse would outrun the collisions of hard spheres 5 Å across. Where the two bind by over about 90 kJ/mol, most of the precursor can be held as their complex, and reacts more slowly than this. It's the forward rate alone, in the high-pressure limit, so a small molecule at a reactor's pressure can be far slower, and a surface far faster. The rates aren't checked against measurements, and an error of 10 kJ/mol changes one 8-fold at 300 °C. The methods share their entropies, whose error can be tenfold too, and isn't in the spread.", "200 °C": {"log10_of_the_rate_per_s": {"ωB97M-V": -28.1, "PBE0-D3(BJ)": -26.3, "r²SCAN-D4": -24.2, "ωB97M(2)": -27.4}, "spread_across_methods_in_powers_of_ten": 3.8, "in_ωB97M-V": {"set_by": "the saddle", "ΔH_kJ_per_mol": 275, "log10_of_the_prefactor_of_exp(−ΔH/RT)_per_s": 2.3}}, "300 °C": {"log10_of_the_rate_per_s": {"ωB97M-V": -22.7, "PBE0-D3(BJ)": -21.3, "r²SCAN-D4": -19.6, "ωB97M(2)": -22.1}, "spread_across_methods_in_powers_of_ten": 3.2, "in_ωB97M-V": {"set_by": "the saddle", "ΔH_kJ_per_mol": 276, "log10_of_the_prefactor_of_exp(−ΔH/RT)_per_s": 2.4}}, "400 °C": {"log10_of_the_rate_per_s": {"ωB97M-V": -18.9, "PBE0-D3(BJ)": -17.7, "r²SCAN-D4": -16.2, "ωB97M(2)": -18.4}, "spread_across_methods_in_powers_of_ten": 2.7, "in_ωB97M-V": {"set_by": "the saddle", "ΔH_kJ_per_mol": 277, "log10_of_the_prefactor_of_exp(−ΔH/RT)_per_s": 2.6}}}, "species": [{"species": "Mo(iPrCp)2H2", "name": "dihydridobis(isopropylcyclopentadienyl)molybdenum", "formula": "C16H24Mo", "spin": "singlet", "spins_tried": ["singlet", "triplet"], "starts_relaxed": {"by the learned potential": 50, "by DFT, until clearly higher": 3}, "in_PBE0-D3(BJ)": {"bonds_to_the_centre": [{"ligand": "iPrCp", "count": 1, "binds": "by 5 of its 5 possible donor atoms", "distances_Å": {"Mo–C": [2.226, 2.258, 2.271, 2.308, 2.342]}, "sum_of_those_bonds'_orders": 1.71, "ligand's_intrinsic_charge_e": -0.2}, {"ligand": "iPrCp", "count": 1, "binds": "by 5 of its 5 possible donor atoms", "distances_Å": {"Mo–C": [2.224, 2.261, 2.263, 2.314, 2.332]}, "sum_of_those_bonds'_orders": 1.71, "ligand's_intrinsic_charge_e": -0.2}, {"ligand": "H", "count": 2, "distances_Å": {"Mo–H": 1.675}, "bond_order": 0.76, "relaxed_force_constant_N_per_m": 213, "ligand's_intrinsic_charge_e": -0.12}], "angles_degrees": {"H–Mo–H": [76], "H–Mo–iPrCp": [100, 101], "iPrCp–Mo–iPrCp": [153]}, "centre's_charge_e": {"intrinsic": 0.65, "Bader": 1.29}, "dipole_moment_D": 1.0, "highest_filled_level_eV": -4.84, "orbital_gap_eV": 4.55, "zero_point_energy_kJ_per_mol": 930.6, "entropy_at_298_K_J_per_mol_K": 550, "strongest_harmonic_infrared_bands_[cm⁻¹,km/mol]": [[777, 46], [3045, 72], [3119, 48], [3126, 97], [3133, 46]], "atoms_Å": "Mo 0.000 0.000 0.000; C 1.798 -1.098 0.849; C 1.303 -0.306 1.921; C 0.902 -0.804 3.282; C 0.362 -2.226 3.256; C -0.070 0.128 3.988; C 1.390 1.050 1.514; C 1.948 1.122 0.211; C 2.206 -0.219 -0.198; H 1.891 -2.171 0.850; H 1.833 -0.817 3.866; H 0.136 -2.562 4.269; H -0.555 -2.269 2.663; H 1.077 -2.929 2.825; H -0.300 -0.253 4.985; H -0.999 0.203 3.421; H 0.338 1.133 4.105; H 1.079 1.897 2.101; H 2.176 2.023 -0.333; H 2.658 -0.521 -1.129; C -0.947 -1.569 -1.328; C -2.034 -0.844 -0.769; C -3.161 -1.450 0.016; C -3.879 -0.440 0.896; C -4.137 -2.128 -0.944; C -1.915 0.500 -1.198; C -0.772 0.630 -2.029; C -0.175 -0.663 -2.116; H -0.780 -2.628 -1.215; H -2.726 -2.220 0.660; H -3.178 0.068 1.558; H -4.388 0.315 0.291; H -4.638 -0.937 1.503; H -3.636 -2.881 -1.555; H -4.942 -2.617 -0.392; H -4.587 -1.395 -1.618; H -2.582 1.302 -0.929; H -0.453 1.527 -2.533; H 0.694 -0.919 -2.700; H -0.749 1.361 0.626; H -0.923 -0.592 1.259"}}, {"species": "NH3", "name": "ammonia", "formula": "H3N", "smiles": "N", "spin": "singlet"}, {"species": "Mo(iPrCp)2H(NH2)", "name": "amidohydridobis(isopropylcyclopentadienyl)molybdenum", "formula": "C16H25MoN", "spin": "singlet", "spins_tried": ["singlet", "triplet"], "starts_relaxed": {"by the learned potential": 58, "by DFT, until clearly higher": 5}, "in_PBE0-D3(BJ)": {"bonds_to_the_centre": [{"ligand": "iPrCp", "count": 1, "binds": "by 5 of its 5 possible donor atoms", "distances_Å": {"Mo–C": [2.242, 2.256, 2.326, 2.371, 2.467]}, "sum_of_those_bonds'_orders": 1.63, "ligand's_intrinsic_charge_e": -0.2}, {"ligand": "iPrCp", "count": 1, "binds": "by 5 of its 5 possible donor atoms", "distances_Å": {"Mo–C": [2.235, 2.269, 2.284, 2.339, 2.351]}, "sum_of_those_bonds'_orders": 1.73, "ligand's_intrinsic_charge_e": -0.18}, {"ligand": "H", "count": 1, "distances_Å": {"Mo–H": 1.666}, "bond_order": 0.76, "relaxed_force_constant_N_per_m": 218, "ligand's_intrinsic_charge_e": -0.12}, {"ligand": "NH2", "count": 1, "distances_Å": {"Mo–N": 2.072}, "bond_order": 0.78, "relaxed_force_constant_N_per_m": 163, "ligand's_intrinsic_charge_e": -0.37}], "angles_degrees": {"H–Mo–N": [78], "H–Mo–iPrCp": [100, 102], "N–Mo–iPrCp": [105, 109], "iPrCp–Mo–iPrCp": [143]}, "centre's_charge_e": {"intrinsic": 0.88, "Bader": 1.49}, "dipole_moment_D": 1.74, "highest_filled_level_eV": -4.77, "orbital_gap_eV": 4.48, "zero_point_energy_kJ_per_mol": 979.4, "entropy_at_298_K_J_per_mol_K": 575, "strongest_harmonic_infrared_bands_[cm⁻¹,km/mol]": [[440, 70], [1967, 45], [3043, 81], [3114, 41], [3127, 161]], "atoms_Å": "Mo 0.000 0.000 0.000; C -0.575 1.863 -1.350; C 0.811 1.746 -1.542; C 1.529 1.506 -2.826; C 2.508 2.641 -3.113; C 0.580 1.285 -3.991; C 1.428 1.816 -0.270; C 0.433 2.078 0.721; C -0.810 2.105 0.040; H -1.324 1.842 -2.124; H 2.080 0.571 -2.670; H 1.981 3.586 -3.270; H 3.210 2.784 -2.290; H 3.085 2.424 -4.014; H -0.087 0.444 -3.794; H -0.029 2.172 -4.187; H 1.142 1.063 -4.900; H 2.487 1.732 -0.086; H 0.611 2.292 1.762; H -1.765 2.335 0.481; C -1.070 -0.537 1.927; C -0.293 -1.689 1.608; C 0.723 -2.351 2.496; C 1.350 -1.387 3.491; C 1.799 -3.091 1.716; C -0.773 -2.175 0.373; C -1.831 -1.363 -0.097; C -2.021 -0.347 0.889; H -0.977 0.055 2.822; H 0.157 -3.097 3.071; H 2.054 -1.916 4.136; H 0.603 -0.918 4.134; H 1.891 -0.599 2.963; H 2.394 -2.383 1.137; H 1.378 -3.826 1.028; H 2.464 -3.621 2.401; H -0.351 -3.006 -0.165; H -2.420 -1.527 -0.984; H -2.791 0.405 0.869; H 1.429 -0.350 0.783; N 1.034 -1.067 -1.444; H 1.776 -1.674 -1.125; H 0.473 -1.590 -2.102"}}, {"species": "H2", "name": "hydrogen", "formula": "H2", "smiles": "[H][H]", "spin": "singlet"}], "run_times": ["search over shapes, conformers and spins, with the learned potential OrbMol-v2, 4 runs (2 to 43 atoms): 10 to 692 s each on 4 vCPUs (AMD EPYC).", "PBE0-D3(BJ) relaxations and vibrations, in the DFT code, 2 runs (41 to 43 atoms): 920 to 1,739 s each on 16 vCPUs (AMD EPYC).", "single points in four functionals, with PBE0's charges and bond orders, in the DFT code, 3 runs (41 to 45 atoms): 604 to 748 s each on 16 vCPUs (AMD EPYC).", "PBE0-D3(BJ) relaxations and vibrations, in the DFT code, 2 runs (2 to 4 atoms): 3 to 7 s each on 4 vCPUs (AMD EPYC).", "single points in four functionals, with PBE0's charges and bond orders, in the DFT code, 2 runs (2 to 4 atoms): 10 to 15 s each on 4 vCPUs (AMD EPYC).", "PBE0 single points without and with spin–orbit coupling, in the DFT code, 3 runs (41 to 45 atoms): 26 to 58 s each on 16 vCPUs (AMD EPYC).", "CCSD(T) in a triple-zeta basis, and MP2 in a quadruple-zeta one, in the DFT code, 2 runs (41 to 43 atoms): 220 to 331 s each on one H200.", "PBE0 single points without and with spin–orbit coupling, in the DFT code, 2 runs (2 to 4 atoms): 3 s each on 4 vCPUs (AMD EPYC).", "CCSD(T) in a triple-zeta basis, and MP2 in a quadruple-zeta one, in the DFT code, 2 runs (2 to 4 atoms): 3 s each on 4 vCPUs (AMD EPYC).", "search for the saddle point, with the learned potential OrbMol-v2 (45 atoms): 1,719 s on 4 vCPUs (AMD EPYC).", "PBE0-D3(BJ) saddle search and vibrations, in the DFT code (45 atoms): 506 s on 16 vCPUs (AMD EPYC)."]}